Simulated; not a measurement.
{"formula": "Rb3Pb2Br5Cl2", "space_group": "I4/mmm", "property": "refractive index and optical absorption", "method": {"name": "r²SCAN+rVV10 by independent particles, moved to HSE06's gap, without excitons, local fields, phonons or spin–orbit coupling", "program": "dft", "known_error": "In our tests on 54 crystals with direct gaps over 1.2 eV, it missed the refractive index measured below the gap by 3% on average, while Abbe numbers were about a quarter too high, and absorption near the edge was often only half the measured."}, "notes": ["If p, d or f levels of Pb form a band edge, spin–orbit coupling mixes them, which can shrink the spread between polarisations.", "The onsets share the error of HSE06's gap. In our tests on ten halides of Tl or Pb, HSE06 without spin–orbit coupling missed the measured gap by 0.3 eV on average, either way.", "If this is a halide perovskite, its gap with the coupling is far too narrow: in our tests by 0.5 eV with germanium, and in static cubic cells by 1.1 to 2.1 with tin and 1.5 with lead.", "Coordinates of k are in the reciprocal axes of the conventional cell.", "The remaining notes are on the crystal's structure and ground state.", "Without spin–orbit coupling, the gap in r²SCAN+rVV10 of a halide of Tl or Pb is typically about 10% too narrow.", "With spin–orbit coupling a gap in r²SCAN+rVV10 is usually too narrow, so it needn't be nearer the real one than the gap without."], "caution": "Some of these results are doubtful; see the notes after them.", "structure": {"cell": {"a": 5.866, "c": 27.849}, "sites": [["Rb", "2a", 0, 0, 0], ["Rb", "4e", 0, 0, 0.1801], ["Pb", "4e", 0, 0, 0.3919], ["Br", "2b", 0, 0, 0.5], ["Br", "8g", 0, 0.5, 0.1013], ["Cl", "4e", 0, 0, 0.293]], "relaxed_in": "r²SCAN+rVV10", "starting_structure": "a calculated one from the Alexandria database"}, "values": {"refractive_index_at_long_wavelengths": 1.91, "electronic_permittivity": 3.67, "refractive_index_at_589_nm": 2.05, "refractive_index_at_589_nm_by_polarisation": {"across c": 2.11, "along c": 1.92}, "birefringence_at_long_wavelengths": 0.099, "birefringence_at_589_nm": 0.182, "abbe_number": null, "onset_of_direct_absorption_at_1_per_μm_eV": 2.64, "onset_above_band_gap_eV": 0.0, "onset_of_direct_absorption_at_10_per_μm_eV": 3.22, "direct_absorption_at_589_nm_per_μm": 0, "efficiency_of_an_ideal_solar_cell_0.5_μm_thick_by_direct_absorption_percent": 9.9}, "ground_state": {"method": "r²SCAN+rVV10", "program": "dft", "energy_above_hull_meV_per_atom": 87, "magnetic_order": "none"}, "notes_on_the_results": {"notes": ["Every transition is moved up by 0.29 eV, which makes the least direct gap 2.64 eV, as in HSE06. That is also its band gap.", "The transition across r²SCAN+rVV10's least direct gap, at the zone-boundary point k = (0.5, 0.5, 0), is allowed: its Kane energy 2|p|²/m is 3.74 eV, as a mean over polarisations (5.6 across c and 0.00 along c). Another strong transition lies only 0.03 eV higher, and isn't counted.", "Some polarisation reaches 1 per μm at 2.64 eV, and at 3.51 eV all of them do, a spread of 0.87 eV. By axis, it is first reached at 2.64 eV across c and 3.51 eV along c.", "Up to 10 eV, the mean ε₂, smoothed by 0.1 eV, has peaks of 2.5 at 3.8 eV, 4.0 at 5.1 eV and 2.9 at 8.0 eV.", "The mean index rises by 0.1829 from 656 to 486 nm, for an Abbe number of 5.7, which doesn't count, since the crystal absorbs at or near those wavelengths.", "Sunlight (AM1.5G) offers 4.7 mA/cm² above the band gap of 2.64 eV, of which a film 500 nm thick on a mirror, with no reflection at its front, absorbs 4.6. With only the radiative loss of a perfect absorber with that gap, a film's efficiency would be 9.9%.", "Spin–orbit coupling, which is left out, narrows the least direct gap by 1.00 eV, and may move the onsets by as much. The absorption at 589 nm could then be much stronger. A solar cell's efficiency could be far from this one."]}, "run_times": {"this_property": ["HSE06 single point with band energies (12 atoms, 25 k-points, bands at 2 k-points): 26 s on 16 vCPUs (Intel Xeon).", "r²SCAN+rVV10 single point with independent-particle optics (12 atoms, 49 k-points, 132 bands, k·p interpolation between the k-points): 1.9 min on 4 vCPUs (Intel Xeon).", "r²SCAN+rVV10 single point with independent-particle optics (12 atoms, 49 k-points, 1 k-point for the optics, 27 empty bands): 52 s on 4 vCPUs (Intel Xeon).", "Together these used 18 vCPU-minutes."]}}